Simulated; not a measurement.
{"film": "Ir", "face": "Ir(111)", "precursor": "Ir(cod)Cp", "co_reactants": ["CH3CH2OH"], "abbreviations": {"cod": "1,5-cyclooctadiene, C8H12", "CpH": "cyclopentadiene, C5H6", "Cp": "cyclopentadienyl, C5H5"}, "about": "A calculated cycle of thermal atomic layer deposition (ALD), in growth on one face of the film itself, so it says nothing of nucleation on another material. Its values are calculated, and use a measurement only where they say so. The precursor and the process may never have been tried, and volatility wasn't calculated. * marks an adsorbed species, (g) a gas and (s) a solid. Formulas show which atoms are joined, and no multiple bonds.", "caveat": "In rev-vdW-DF2's tests of this slab with Cl, CO and an adatom, a finer k-mesh than the energies' moved an energy of adsorption by up to 0.02 eV (1.0%), a wider cell (where the site was the same) by 0.05 eV (2.3%), and more held layers by 0.06 eV (2.9%), where the percentages are of those energies' mean size.", "series": ["Thermal ALD on Ir(111) with CH3CH2OH, in which the metal's precursor changes", "Thermal ALD on Ir(111) from Ir(cod)Cp, in which the co-reactant changes", "Thermal ALD from Ir(cod)Cp and CH3CH2OH, in which the film or its face changes"], "conditions": "Ir(cod)Cp at 10 Pa for 2 s, then CH3CH2OH at 100 Pa for 10 s, each followed by 5 s in vacuum.", "method": {"slab": "The slab was cut from the crystal at rev-vdW-DF2's lattice (a = 3.859 Å), and is 11.1 Å thick, with its lowest 67% of atoms held.", "dft": "Plane-wave PAW DFT in our DFT code. Each adsorbed fragment and each step was calculated alone on a slab about 11 to 14 Å wide. Learned potentials proposed poses and paths, and rev-vdW-DF2 gave the structures and the adsorbates' harmonic vibrations. r²SCAN+rVV10, optB88-vdW and RPBE are single points on those. optB88-vdW is close kin to rev-vdW-DF2, so their agreement shows little. RPBE has no dispersion, and can leave a molecule unbound on those structures, which acts as a false barrier to its landing, so its kinetics means little for bulky precursors.", "network": "The steps were listed by rule: the loss of each ligand, the scissions of small fragments, chosen transfers of H and of ligands, and the ways to volatile products. A step outside that list may be faster. A metal complex or silane that any of our cycles doses is taken only in the pose in which it lands, even where a step makes it on the face. Some have a form that is lower by 0.2 to about 2 eV, so such a step can be far too slow. A larger ligand breaks down only by the one or two routes that a rough search with the learned potential PET-MAD found easiest, and takes H in one order. That choice matters: for one Ru precursor, adding other cycles' carbon fragments cut the growth 7 to 600 times, and the precursor's own deposition thousands of times.", "rates": "Harmonic transition-state theory, on the adsorbates' own modes less a saddle's lowest, with those under 50 cm⁻¹ raised to that, and ideal gases with their full entropy. There's no tunnelling, and equivalent paths count once. Diffusion and a molecule's landing in its adsorbed state are assumed to have no barrier. An atom joins or leaves a solid, with no barrier, as a bare adatom. On a flat face a lone one usually lies well above the solid, so the last ligand may leave more easily at a real step or island. A metal atom can also do so with one of the face's O, as at a kink, and in a further run with one halogen. Either can give etching, which may or may not be real. Where DFT's layers of a compound film's own elements, or of Al or Zn, gather into islands, atoms also pass straight between those and the solids, which can speed etching as well as growth, though a step's values are a lone adatom's. Other atoms first have to leave theirs.", "simulation": "Our own mean-field rate equations, with 15 sites a nm² and nothing fitted to measurements, ran from the clean face for up to 100 cycles. Residues can go on building up for thousands, so even a growth that isn't marked as still changing may later fall, or stop. By-products never return, one with a metal, Si or B but no C or H leaves no faster than its vapour pressure in that functional allows (where it isn't also a reactant, and the calculated solids and 100 Pa of O2 can make it up; RPBE's is often many powers of ten above the others', and can give false etching), and the face keeps its structure. In a cycle, residues stay on top and block the face, and a solid that their chemical potentials favour is only noted. The precursor was also run by itself, on the steps that all its cycles on this face share, and once more with its metal's carbides, nitrides, oxides and phosphides free to grow and one atomic layer of the film within reach. Any carbon of its own can also become graphite, with no barrier, in a third such run, and in no other. In those three its own O, and its N except on a nitride, are crowded as its other fragments are. No other solid has a surface of its own, so the model can miss the growth of an oxide that ends a real window. The cycles ended sooner only where they repeated exactly, or were very slow to integrate. Any others are marked as still changing if their deposit varied by over 5% plus 0.005 atoms a nm² in the last 30, unless they swing. A swing's mean can depend on the time steps. Bare foreign adatoms that are under 1e-20 a site name no solid, unless the face also holds islands of them, or bare carbon chains.", "crowding": "A fragment's binding weakens as in DFT's layers of it, or of one with the same two or more atoms other than H, and steeply beyond the densest, which a small cell can make too sharp for a large ligand. Any other, and NH3, is raised by the layer's spreading pressure times its van der Waals footprint, and if it's volatile by at most its binding. Any attraction in DFT's layers is left out, unless single atoms gather into islands. A gas with a calculated vapour pressure counts as volatile above 1e-4 Pa, a sharp switch that can itself start or stop the growth. Only this cycle's own layers lend their curves, so another cycle on this face may crowd the same fragment differently. A molecule that may lie on top of the layer takes almost no room, so one that evaporates slowly can pile up past a layer. A metal complex's saddle is raised as its reactants are, and any other by the mean of its two sides. There are no hydrogen bonds between unlike species, so NH3 and H2O are hindered too much. In 5678 of our rev-vdW-DF2 calculations of a fragment or a saddle in a layer of another, made after this rule was chosen, the mean rise was 0.52 eV, and 0.80 eV by this rule, whose mean error was 0.50 eV (77% of the rises' mean size). 40% of those layers were of O, CO, Cl or F, and 75% on pure metals. A full layer can jam, since a step's products need their whole size in it, which can give a false lack of growth. Growth can be very sensitive to those sizes: making one residue 7% smaller cut one cycle's a hundredfold, and giving fragments that differ only in H their own sizes, in place of one, moved some onsets by over 200 K, in several functionals alike. The model also assumes that H crowds only H, that bare metal atoms crowd only each other, that a co-reactant's own O, N, halogen, Si, B, Al or Zn species crowd only each other (but for O beside a halide or oxide precursor), and that all the rest crowd each other. In DFT's layers those groups do crowd each other. The assumption stands in for a real layer's defects and for reactions on top of it, so the groups' amounts can add up to more than a real face holds. One further run has a single group. Where a layer was calculated in two cells, and its lone fragment binds more strongly in the wider one than in the narrower, that gain is left out, as is any smaller repulsion."}, "checks_against_measurements": ["This model missed our pass mark against published processes (70% of each outcome right, and temperatures within 50 K, better than guessing their median and 75% in order). So did an earlier version, whose cases guided its changes. It ran at its own doses, on flat faces, and is fitted to no case, but wasn't built blind to any. Growth counted, self-limited or not, at any temperature that the paper tried, unless one foreign solid stayed favoured. The figures are rev-vdW-DF2's. Its new cases are too few for a pass. Of 6 processes that grew the metal, it grew it in 3, but all of those are just old cases with one more dose. In 6 that grew an oxide or a nitride, it grew no metal, but nothing else either. For 7 precursors, its temperatures of decomposition were a mean 219 K from the published ones (42% of the absolute temperature; +162 K with its sign), or 120 K (23%; +40 K) if their carbon can become graphite, against 85 K for guessing their median. Many of the published ones are only upper bounds, and one is disputed. On the old cases, which are no test of the changes, it grew the metal in 19 of the 24 that did (RPBE in 4, and rev-vdW-DF2 in 2 if every adsorbate crowds every other), and wrongly in 3 of the 11 that didn't. It was off by 78 K (16%; +58 K) in 18 lowest reported temperatures of growth, against 47 K for guessing, and by 267 K (50%; +255 K) in 8 of decomposition, or 126 K (24%; +37 K) with graphite, against 86 K. Temperatures outside 50 to 650 °C count as those ends, and without graphite 9 of the 15 precursors didn't decompose below 650 °C. Most of the processes that grew the metal burn the ligands of Ru, Rh or Ir, and none confirms the model's growth from a chloride, or of a silicide or an aluminide.", "Against the tabulated enthalpies of 26 whole reactions of 12 precursors (halides, carbonyls and RuO₄), for each molecule of precursor, the mean absolute error was 1.57 eV (47% of the mean size) in rev-vdW-DF2, 1.59 (47%) in r²SCAN+rVV10, 1.94 (57%) in optB88-vdW and 1.76 (52%) in RPBE. Every one was too far uphill in every method, so the methods' spread doesn't show this error. VASP repeated three of them in all but RPBE, and was a further 0.05 to 0.36 eV uphill (2% to 13% of the error). In rev-vdW-DF2, 93 differences between them of over 0.3 eV (5.1 on average) were 15% off, and 95% had the right sign. So rev-vdW-DF2 missed our pass mark (0.5 eV and 15%). For 3 that burn two precursors' ligands, the mean absolute error was 5.53 eV (8.9% of the mean size) in rev-vdW-DF2, 4.46 (7.1%) in r²SCAN+rVV10, 5.67 (9.1%) in optB88-vdW and 4.88 (7.8%) in RPBE. So rev-vdW-DF2 missed our pass mark (the same).", "Against 15 barriers of small molecules on Ru, Rh, Ir and NiAl, derived from measurements (three are those of functionals that match molecular beams, one of them RPBE), the mean absolute error was 0.41 eV (46% of the mean size) in rev-vdW-DF2, 0.50 (55%) in r²SCAN+rVV10, 0.35 (39%) in optB88-vdW and 0.16 (18%) in RPBE. On average rev-vdW-DF2 put the 7 from the gas 0.56 eV (77%) too low, the 5 splittings on the surface 0.29 eV (31%) too low and the 3 recombinations 0.28 eV (22%) too high. In rev-vdW-DF2, 29 differences between them of over 0.2 eV (0.87 on average) were 58% off, and 86% had the right sign. So rev-vdW-DF2 missed our pass mark (0.2 eV and 25%, with differences under 50% off and 85% right in sign). RPBE met it. Trends between faces are barely tested. No measured case had a halogen, a precursor or a large ligand, or was on Mo or a silicide.", "Against 9 binding energies of H, O and small molecules on Ru, Rh and Ir, derived from measurements, the mean absolute error was 0.33 eV (29% of the mean size) in rev-vdW-DF2, 0.49 (43%) in r²SCAN+rVV10, 0.33 (29%) in optB88-vdW and 0.29 (25%) in RPBE. In rev-vdW-DF2, all of them were too strong. RPBE's error is mostly that of NH₃ and two alkanes, which it binds too weakly or not at all. In rev-vdW-DF2, 7 differences between them of over 0.2 eV (0.61 on average) were 25% off, and 100% had the right sign. So rev-vdW-DF2 missed our pass mark (0.2 eV and 25%, with differences under 50% off and 85% right in sign). Trends between faces are barely tested. No measured case had a halogen, a precursor or a large ligand, or was on Mo or a compound."], "this_network": {"fragments": 95, "steps": {"with a saddle": 127, "with no saddle on their lowest proposed path": 1, "with an estimated top": 3}, "layers": 13}, "how_steps_are_given": "Each functional's list is the reaction energy and the barrier (electronic, in eV), and log10 of the rate constant per second at 200, 300 and 400 °C. All are for the bare face, and count from reactants that lie apart, so crowding changes them. A rate is the constant times each reactant's coverage, and a landing's is for one site at its dose's pressure. The bonds and the prefactor are rev-vdW-DF2's, and the prefactor goes with the electronic barrier at 300 °C. The lists of fastest steps rank only scissions, chosen transfers and desorption, and not additions or most other reverse steps, which may be faster.", "cycle": {"simulation": "rev-vdW-DF2's at 400 °C", "outcome": "no growth of Ir, with solid C favoured", "route": "A closed route for one unit of film, which doesn't run at any useful rate. It's pieced together from the commonest steps in any of that simulation's cycles, with a preference for taking up a co-reactant and for ordinary by-products.", "net": {"reaction": "Ir(cod)Cp(g) + 5/4 CH3CH2OH(g) → Ir(s) + 13/8 cod(g) + 5/4 CH3CHO(g)", "electronic energy, and free energy at 200, 300 and 400 °C with each gas at 1 bar, in eV": {"rev-vdW-DF2": [0.07, -0.62, -0.75, -0.88], "r²SCAN+rVV10": [0.2, -0.48, -0.61, -0.74], "optB88-vdW": [-0.08, -0.76, -0.89, -1.02], "RPBE": [-0.11, -0.79, -0.93, -1.06]}, "agreement": "The functionals agree on the sign at 300 °C, where they differ by up to 0.32 eV, or 40% of its mean size.", "by_other_methods": {"about": "Enthalpy at 298 K, partly from measurement. The gases and the solid's free atoms are in each method, in Gaussians, with rev-vdW-DF2's vibrations. The atoms condense by their elements' measured enthalpies of sublimation (CRC Handbook, 2000), and a compound forms from its elements in rev-vdW-DF2. It has no spin–orbit coupling, whose lowering of a heavy atom would put deposition further downhill. No rate or simulation uses it. Against the tabulated enthalpies of 12 reductions of gaseous halides and oxides by H₂, the mean absolute error was 0.46 eV (20% of the mean size) in ωB97M-V, 0.55 (23%) in ωB97M(2) and 0.35 (15%) in CCSD(T). So ωB97M-V missed our pass mark (0.5 eV and 15%). On the 26 reactions by which the slabs' methods were checked, the mean absolute error was 0.72 eV (21% of the mean size) in ωB97M-V, 0.85 (25%) in ωB97M(2) and 0.32 (9.4%) in CCSD(T). On the 3 that burn ligands, the mean absolute error was 1.68 eV (2.7% of the mean size) in ωB97M-V, 1.68 (2.7%) in ωB97M(2) and 0.32 (2.1%) in CCSD(T) (on the 1 that gave a value). No scored case had Rh or Ir.", "enthalpy_at_25_°C_eV": {"CCSD(T)": 0.58, "ωB97M-V": 0.29, "ωB97M(2)": 1.17}}}, "doses": [{"dose": "Ir(cod)Cp", "sum": "Ir(cod)Cp(g) + 5/8 CCH2CH2CCCHCHC* + 5/4 H* → Ir(s) + 13/8 cod(g) + 5/4 CCHCHC*", "steps": [{"step": "Ir(cod)Cp(g) → Ir(cod)(Cp)*", "rev-vdW-DF2": [-1.22, 0.0, 3.6, 3.6, 3.5], "r²SCAN+rVV10": [-1.56, 0.0, 3.6, 3.6, 3.5], "optB88-vdW": [-1.28, 0.0, 3.6, 3.6, 3.5], "RPBE": [0.5, 0.5, -6.6, -5.7, -4.9]}, {"step": "Ir(cod)(Cp)* → Ir(cyclo[CCHCHCHCH])(cod)* + H*", "rev-vdW-DF2": [-2.82, 0.0, 12.9, 12.8, 12.8], "r²SCAN+rVV10": [-3.14, 0.0, 13.0, 12.9, 12.9], "optB88-vdW": [-2.65, 0.01, 12.8, 12.8, 12.8], "RPBE": [-1.84, 0.04, 12.5, 12.5, 12.6], "bonds_at_the_saddle": "C–H 1.34 Å", "log10_prefactor": 12.9}, {"step": "Ir(cyclo[CCHCHCHCH])(cod)* → Ir(cod)* + cyclo[CCHCHCHCH]*", "rev-vdW-DF2": [0.53, 0.65, 6.7, 7.9, 8.7], "r²SCAN+rVV10": [0.52, 0.68, 6.4, 7.7, 8.5], "optB88-vdW": [0.52, 0.54, 7.9, 8.8, 9.5], "RPBE": [0.31, 0.46, 8.7, 9.6, 10.1], "bonds_at_the_saddle": "Ir–C 2.81 Å", "log10_prefactor": 13.6}, {"step": "Ir(cod)* → Ir(cyclo[CCH2CH2CHCHCH2CH2CH])* + H*", "rev-vdW-DF2": [-0.17, 0.68, 6.3, 7.3, 8.0], "r²SCAN+rVV10": [-0.32, 0.57, 7.5, 8.2, 8.8], "optB88-vdW": [-0.05, 0.84, 4.6, 5.8, 6.7], "RPBE": [0.31, 1.16, 1.1, 3.0, 4.3], "bonds_at_the_saddle": "C–H 1.44 Å", "log10_prefactor": 13.2}, {"step": "Ir(cyclo[CCH2CH2CHCHCH2CH2CH])* → Ir* + cyclo[CCH2CH2CHCHCH2CH2CH]*", "note": "Its top is the highest of several saddles.", "rev-vdW-DF2": [1.13, 1.83, -5.1, -1.8, 0.5], "r²SCAN+rVV10": [1.2, 1.95, -6.4, -2.9, -0.4], "optB88-vdW": [1.15, 1.72, -4.0, -0.9, 1.3], "RPBE": [1.54, 1.99, -6.8, -3.2, -0.7], "bonds_at_the_saddle": "Ir–C 2.68 Å", "log10_prefactor": 14.2}, {"step": "cyclo[CCHCHCHCH]* → CHCHCHCHC*", "rev-vdW-DF2": [-0.77, 0.88, 4.1, 5.6, 6.8], "r²SCAN+rVV10": [-0.87, 0.86, 4.3, 5.9, 7.0], "optB88-vdW": [-0.73, 0.92, 3.6, 5.3, 6.5], "RPBE": [-0.75, 0.9, 3.9, 5.5, 6.7], "bonds_at_the_saddle": "C–C 2.00 Å", "log10_prefactor": 13.4}, {"step": "CHCHCHCHC* → CCHCHCHC* + H*", "rev-vdW-DF2": [-0.17, 0.52, 9.1, 9.9, 10.5], "r²SCAN+rVV10": [-0.21, 0.49, 9.4, 10.2, 10.7], "optB88-vdW": [-0.2, 0.55, 8.8, 9.7, 10.3], "RPBE": [-0.25, 0.49, 9.4, 10.1, 10.7], "bonds_at_the_saddle": "C–H 1.32 Å", "log10_prefactor": 14.4}, {"step": "CCHCHCHC* → CHCHCHC* + C*", "rev-vdW-DF2": [0.59, 1.66, -4.9, -1.9, 0.2], "r²SCAN+rVV10": [0.45, 1.64, -4.8, -1.8, 0.3], "optB88-vdW": [0.71, 1.67, -5.1, -2.1, 0.1], "RPBE": [0.73, 1.72, -5.6, -2.5, -0.3], "bonds_at_the_saddle": "C–C 2.58 Å", "log10_prefactor": 12.6}, {"step": "CHCHCHC* → CCHCHC* + H*", "rev-vdW-DF2": [-0.28, 0.32, 11.0, 11.4, 11.7], "r²SCAN+rVV10": [0.27, 11.6, 11.9, 12.1], "optB88-vdW": [-0.21, 0.43, 9.9, 10.5, 11.0], "RPBE": [-0.22, 0.39, 10.3, 10.8, 11.2], "bonds_at_the_saddle": "C–H 1.46 Å", "log10_prefactor": 14.3}, {"step": "CCH2CH2CCCHCHC* + H* → CCH2CH2CCCH2CHC*", "times": "5/8", "rev-vdW-DF2": [-0.07, 1.02, 2.4, 4.2, 5.5], "r²SCAN+rVV10": [-0.11, 1.1, 1.6, 3.5, 4.9], "optB88-vdW": [-0.02, 1.09, 1.7, 3.6, 5.0], "RPBE": [-0.02, 1.1, 1.6, 3.5, 4.9], "bonds_at_the_saddle": "C–H 1.46 Å", "log10_prefactor": 13.2}, {"step": "CCH2CH2CCCH2CHC* → cyclo[CCCH2CH2CCCH2CH]*", "times": "5/8", "rev-vdW-DF2": [0.8, 1.83, -6.3, -2.9, -0.5], "r²SCAN+rVV10": [0.93, 1.94, -7.5, -3.9, -1.4], "optB88-vdW": [0.78, 1.85, -6.5, -3.1, -0.7], "RPBE": [0.93, 1.95, -7.6, -4.0, -1.5], "bonds_at_the_saddle": "C–C 1.93 Å", "log10_prefactor": 13.2}, {"step": "cyclo[CCCH2CH2CCCH2CH]* + H* → cyclo[CCCH2CH2CCHCH2CH]*", "times": "5/8", "rev-vdW-DF2": [0.07, 0.76, 4.8, 6.2, 7.2], "r²SCAN+rVV10": [0.18, 0.8, 4.3, 5.8, 6.8], "optB88-vdW": [0.02, 0.79, 4.5, 5.9, 6.9], "RPBE": [0.04, 0.78, 4.6, 6.1, 7.0], "bonds_at_the_saddle": "C–H 1.39 Å", "log10_prefactor": 12.9}, {"step": "cyclo[CCCH2CH2CCHCH2CH]* + H* → cyclo[CCH2CH2CHCCHCH2CH]*", "times": "5/8", "rev-vdW-DF2": [0.29, 0.61, 6.3, 7.5, 8.2], "r²SCAN+rVV10": [0.42, 0.63, 6.1, 7.3, 8.1], "optB88-vdW": [0.24, 0.65, 6.0, 7.2, 8.0], "RPBE": [0.27, 0.63, 6.2, 7.4, 8.2], "bonds_at_the_saddle": "C–H 1.46 Å", "log10_prefactor": 12.9}, {"step": "cyclo[CCH2CH2CHCCHCH2CH]* + H* → cyclo[CCH2CH2CHCCH2CH2CH]*", "times": "5/8", "rev-vdW-DF2": [0.38, 0.71, 5.3, 6.6, 7.6], "r²SCAN+rVV10": [0.43, 0.73, 5.0, 6.4, 7.4], "optB88-vdW": [0.33, 0.74, 5.0, 6.3, 7.3], "RPBE": [0.3, 0.7, 5.3, 6.7, 7.6], "bonds_at_the_saddle": "C–H 1.51 Å", "log10_prefactor": 12.8}, {"step": "cyclo[CCH2CH2CHCCH2CH2CH]* + H* → cyclo[CCH2CH2CHCHCH2CH2CH]*", "times": "5/8", "rev-vdW-DF2": [0.47, 0.61, 6.0, 7.1, 8.0], "r²SCAN+rVV10": [0.57, 0.63, 5.3, 6.7, 7.7], "optB88-vdW": [0.37, 0.62, 5.8, 7.0, 7.9], "RPBE": [0.28, 0.58, 6.3, 7.4, 8.2], "bonds_at_the_saddle": "C–H 1.40 Å", "log10_prefactor": 12.5}, {"step": "cyclo[CCH2CH2CHCHCH2CH2CH]* + H* → cod*", "times": "13/8", "rev-vdW-DF2": [0.43, 0.55, 6.8, 7.9, 8.6], "r²SCAN+rVV10": [0.46, 0.55, 6.9, 7.9, 8.6], "optB88-vdW": [0.35, 0.6, 6.4, 7.5, 8.3], "RPBE": [0.35, 0.57, 6.6, 7.7, 8.4], "bonds_at_the_saddle": "C–H 1.46 Å", "log10_prefactor": 12.7}, {"step": "cod* → cod(g)", "times": "13/8", "rev-vdW-DF2": [2.07, 2.07, -2.9, 0.9, 3.6], "r²SCAN+rVV10": [2.54, 2.54, -7.9, -3.2, 0.1], "optB88-vdW": [1.95, 1.95, -1.6, 2.0, 4.5], "RPBE": [-0.05, 0.0, 13.0, 13.1, 13.1], "log10_prefactor": 19.2}, {"step": "C* + H* → CH*", "times": "1/2", "rev-vdW-DF2": [-0.47, 0.63, 6.5, 7.6, 8.4], "r²SCAN+rVV10": [-0.37, 0.68, 6.0, 7.2, 8.1], "optB88-vdW": [-0.5, 0.66, 6.2, 7.3, 8.2], "RPBE": [-0.54, 0.62, 6.6, 7.7, 8.5], "bonds_at_the_saddle": "C–H 1.53 Å", "log10_prefactor": 13.2}, {"step": "CH* + C* → CHC*", "times": "1/4", "rev-vdW-DF2": [0.72, 1.44, -2.3, 0.4, 2.3], "r²SCAN+rVV10": [0.79, 1.53, -3.2, -0.4, 1.6], "optB88-vdW": [0.68, 1.41, -2.0, 0.6, 2.5], "RPBE": [0.65, 1.41, -2.0, 0.7, 2.5], "bonds_at_the_saddle": "C–C 2.29 Å", "log10_prefactor": 13.0}, {"step": "CHC* + CH* → CHCHC*", "times": "1/4", "rev-vdW-DF2": [0.0, 1.27, -0.5, 1.8, 3.4], "r²SCAN+rVV10": [0.08, 1.4, -1.9, 0.7, 2.5], "optB88-vdW": [-0.05, 1.25, -0.3, 2.0, 3.6], "RPBE": [-0.01, 1.27, -0.6, 1.8, 3.4], "bonds_at_the_saddle": "C–C 2.00 Å", "log10_prefactor": 13.0}, {"step": "CHCHC* + C* → CCHCHC*", "times": "1/4", "rev-vdW-DF2": [-0.53, 1.12, 1.2, 3.2, 4.7], "r²SCAN+rVV10": [-0.42, 1.27, -0.4, 1.9, 3.6], "optB88-vdW": [-0.54, 1.12, 1.2, 3.3, 4.7], "RPBE": [-0.57, 1.12, 1.2, 3.3, 4.7], "bonds_at_the_saddle": "C–C 2.13 Å", "log10_prefactor": 13.1}, {"step": "Ir* → Ir(s)", "reaction_energy_eV": {"rev-vdW-DF2": -1.83, "r²SCAN+rVV10": -1.93, "optB88-vdW": -1.73, "RPBE": -1.72}}]}, {"dose": "CH3CH2OH", "sum": "5/4 CH3CH2OH(g) + 5/4 CCHCHC* → 5/8 CCH2CH2CCCHCHC* + 5/4 CH3CHO(g) + 5/4 H*", "steps": [{"step": "CH3CH2OH(g) → CH3CH2OH*", "times": "5/4", "rev-vdW-DF2": [-0.79, 0.0, 5.1, 5.0, 5.0], "r²SCAN+rVV10": [-1.0, 0.0, 5.1, 5.0, 5.0], "optB88-vdW": [-0.83, 0.0, 5.1, 5.0, 5.0], "RPBE": [0.04, 0.04, 0.5, 0.8, 1.0]}, {"step": "CH3CH2OH* → CH3CH2O* + H*", "times": "5/4", "rev-vdW-DF2": [0.1, 0.71, 7.0, 7.9, 8.6], "r²SCAN+rVV10": [0.02, 0.77, 6.2, 7.3, 8.1], "optB88-vdW": [0.11, 0.75, 6.5, 7.6, 8.3], "RPBE": [0.3, 0.74, 6.6, 7.6, 8.4], "bonds_at_the_saddle": "O–H 1.45 Å", "log10_prefactor": 14.1}, {"step": "CH3CH2O* → CH3CHO* + H*", "times": "5/4", "rev-vdW-DF2": [0.19, 12.5, 12.6, 12.6], "r²SCAN+rVV10": [-0.42, 0.19, 12.4, 12.5, 12.6], "optB88-vdW": [-0.29, 0.23, 12.0, 12.2, 12.3], "RPBE": [-0.2, 0.09, 13.0, 13.1, 13.1], "bonds_at_the_saddle": "C–H 1.52 Å", "log10_prefactor": 14.2}, {"step": "CCHCHC* + H* → CCH2CHC*", "times": "5/8", "rev-vdW-DF2": [0.14, 0.94, 3.0, 4.7, 5.9], "r²SCAN+rVV10": [0.23, 0.98, 2.5, 4.3, 5.5], "optB88-vdW": [0.08, 0.98, 2.5, 4.3, 5.6], "RPBE": [0.02, 0.95, 2.8, 4.6, 5.8], "bonds_at_the_saddle": "C–H 1.47 Å", "log10_prefactor": 12.9}, {"step": "CCH2CHC* + H* → CCH2CH2C*", "times": "5/8", "rev-vdW-DF2": [-0.28, 0.71, 5.5, 6.8, 7.7], "r²SCAN+rVV10": [-0.16, 0.78, 4.9, 6.3, 7.2], "optB88-vdW": [-0.35, 0.73, 5.4, 6.7, 7.6], "RPBE": [-0.43, 0.72, 5.5, 6.8, 7.7], "bonds_at_the_saddle": "C–H 1.63 Å", "log10_prefactor": 13.1}, {"step": "CCH2CH2C* + CCHCHC* → CCH2CH2CCCHCHC*", "times": "5/8", "rev-vdW-DF2": [0.35, 1.89, -6.7, -3.2, -0.7], "r²SCAN+rVV10": [0.51, 2.12, -9.2, -5.3, -2.5], "optB88-vdW": [0.17, 1.77, -5.5, -2.2, 0.1], "RPBE": [0.23, 1.82, -6.0, -2.6, -0.3], "bonds_at_the_saddle": "C–C 1.94 Å", "log10_prefactor": 13.4}, {"step": "CH3CHO* → CH3CHO(g)", "times": "5/4", "rev-vdW-DF2": [0.92, 0.92, 9.1, 10.7, 11.7], "r²SCAN+rVV10": [1.19, 1.19, 6.3, 8.3, 9.7], "optB88-vdW": [0.9, 0.9, 9.3, 10.8, 11.9], "RPBE": [-0.11, 0.0, 13.0, 13.1, 13.1], "log10_prefactor": 18.8}]}]}, "competing_reactions": {"fastest_steps_of_each_reactant_and_ligand": {"Ir(cod)(Cp)*": [{"step": "Ir(cod)(Cp)* → Ir(cyclo[CCHCHCHCH])(cod)* + H*", "values": "as above"}, {"step": "Ir(cod)(Cp)* → Ir(cyclo[CCH2CH2CHCHCH2CH2CH])(Cp)* + H*", "rev-vdW-DF2": [-2.67, 9.7, 10.1, 10.4], "r²SCAN+rVV10": [-3.0, 0.2, 11.5, 11.6, 11.6], "optB88-vdW": [-2.5, 0.62, 7.0, 7.9, 8.5], "RPBE": [-1.42, 1.46, -2.0, 0.5, 2.2], "bonds_at_the_saddle": "C–H 1.35 Å", "log10_prefactor": 13.3}, {"step": "Ir(cod)(Cp)* → Ir(cod)Cp(g)", "rev-vdW-DF2": [1.22, 1.22, 4.9, 7.2, 8.8], "r²SCAN+rVV10": [1.56, 1.56, 1.3, 4.2, 6.2], "optB88-vdW": [1.28, 1.28, 4.2, 6.6, 8.3], "RPBE": [-0.5, 0.0, 13.0, 13.1, 13.1], "log10_prefactor": 17.9}], "CH3CH2OH*": [{"step": "CH3CH2OH* → CH3CH2OH(g)", "rev-vdW-DF2": [0.79, 0.79, 8.8, 10.1, 11.0], "r²SCAN+rVV10": [1.0, 1.0, 6.5, 8.3, 9.4], "optB88-vdW": [0.83, 0.83, 8.4, 9.8, 10.7], "RPBE": [-0.04, 0.0, 13.0, 13.1, 13.1], "log10_prefactor": 17.0}, {"step": "CH3CH2OH* → CH3CHOH* + H*", "rev-vdW-DF2": [-0.24, 0.66, 7.6, 8.6, 9.4], "r²SCAN+rVV10": [-0.35, 0.7, 7.2, 8.3, 9.1], "optB88-vdW": [-0.18, 0.75, 6.7, 7.9, 8.7], "RPBE": [0.0, 0.69, 7.4, 8.5, 9.2], "bonds_at_the_saddle": "C–H 1.60 Å", "log10_prefactor": 14.5}, {"step": "CH3CH2OH* → CH3CH2O* + H*", "values": "as above"}], "cod*": [{"step": "cod* → cyclo[CCH2CH2CHCHCH2CH2CH]* + H*", "rev-vdW-DF2": [-0.43, 0.13, 12.6, 12.6, 12.6], "r²SCAN+rVV10": [-0.46, 0.09, 13.0, 12.9, 12.9], "optB88-vdW": [-0.35, 0.25, 11.3, 11.5, 11.7], "RPBE": [-0.35, 0.22, 11.5, 11.8, 11.9], "bonds_at_the_saddle": "C–H 1.46 Å", "log10_prefactor": 13.7}, {"step": "cod* → cod(g)", "values": "as above"}], "(Cp)*": [{"step": "(Cp)* → cyclo[CCHCHCHCH]* + H*", "rev-vdW-DF2": [0.6, 1.15, 2.8, 4.7, 6.0], "r²SCAN+rVV10": [0.56, 1.15, 2.8, 4.7, 6.0], "optB88-vdW": [0.66, 1.21, 2.1, 4.1, 5.6], "RPBE": [0.68, 1.21, 2.2, 4.2, 5.6], "bonds_at_the_saddle": "C–H 1.57 Å", "log10_prefactor": 14.8}, {"step": "(Cp)* → CHCHCHCHCH*", "rev-vdW-DF2": [0.11, 1.13, 1.6, 3.7, 5.1], "r²SCAN+rVV10": [0.09, 1.17, 1.3, 3.4, 4.8], "optB88-vdW": [0.15, 1.19, 1.0, 3.2, 4.7], "RPBE": [0.19, 1.21, 0.9, 3.0, 4.5], "bonds_at_the_saddle": "C–C 2.02 Å", "log10_prefactor": 13.6}]}, "the_precursor_alone": {"about": "One dose and purge of the precursor on the clean face at 400 °C, in rev-vdW-DF2's simulation.", "gases_given_off_less_taken_up_per_nm2": {"H2(g)": 7.1, "Ir(cod)Cp(g)": -1.4}, "left_on_each_nm2": {"CCHCHC*": 2.6, "CCHCHCHC*": 1.4, "CCH2CH2CCCHCHC*": 0.14}, "one_of_its_routes": "Ir(cod)Cp(g) → Ir(s) + CCHCHCHC* + 2 CCHCHC* + 5 H2(g)", "steps": [{"step": "Ir(cod)Cp(g) → Ir(cod)(Cp)*", "values": "as above"}, {"step": "Ir(cod)(Cp)* → Ir(cyclo[CCHCHCHCH])(cod)* + H*", "values": "as above"}, {"step": "Ir(cyclo[CCHCHCHCH])(cod)* → Ir(cod)* + cyclo[CCHCHCHCH]*", "values": "as above"}, {"step": "Ir(cod)* → Ir(cyclo[CCH2CH2CHCHCH2CH2CH])* + H*", "values": "as above"}, {"step": "Ir(cyclo[CCH2CH2CHCHCH2CH2CH])* → Ir* + cyclo[CCH2CH2CHCHCH2CH2CH]*", "values": "as above"}, {"step": "cyclo[CCH2CH2CHCHCH2CH2CH]* → cyclo[CCH2CH2CHCCH2CH2CH]* + H*", "rev-vdW-DF2": [-0.47, 0.14, 12.6, 12.7, 12.7], "r²SCAN+rVV10": [-0.57, 0.07, 13.0, 13.1, 13.1], "optB88-vdW": [-0.37, 0.25, 11.4, 11.7, 11.8], "RPBE": [-0.28, 0.3, 10.9, 11.2, 11.5], "bonds_at_the_saddle": "C–H 1.40 Å", "log10_prefactor": 13.9}, {"step": "cyclo[CCH2CH2CHCCH2CH2CH]* → cyclo[CCH2CH2CHCCHCH2CH]* + H*", "rev-vdW-DF2": [-0.38, 0.32, 10.5, 11.0, 11.3], "r²SCAN+rVV10": [-0.43, 0.3, 10.7, 11.1, 11.4], "optB88-vdW": [-0.33, 0.41, 9.6, 10.2, 10.7], "RPBE": [-0.3, 0.4, 9.7, 10.3, 10.7], "bonds_at_the_saddle": "C–H 1.51 Å", "log10_prefactor": 13.8}, {"step": "cyclo[CCH2CH2CHCCHCH2CH]* → cyclo[CCCH2CH2CCHCH2CH]* + H*", "rev-vdW-DF2": [-0.29, 0.32, 10.6, 11.1, 11.4], "r²SCAN+rVV10": [-0.42, 0.21, 11.7, 12.0, 12.2], "optB88-vdW": [-0.24, 0.41, 9.7, 10.3, 10.8], "RPBE": [-0.27, 10.2, 10.8, 11.2], "bonds_at_the_saddle": "C–H 1.46 Å", "log10_prefactor": 13.9}, {"step": "cyclo[CCCH2CH2CCHCH2CH]* → cyclo[CCCH2CH2CCCH2CH]* + H*", "rev-vdW-DF2": [-0.07, 0.69, 6.9, 8.0, 8.8], "r²SCAN+rVV10": [-0.18, 0.62, 7.6, 8.6, 9.3], "optB88-vdW": [-0.02, 0.77, 6.0, 7.3, 8.2], "RPBE": [-0.04, 0.74, 6.3, 7.5, 8.4], "bonds_at_the_saddle": "C–H 1.39 Å", "log10_prefactor": 14.0}, {"step": "cyclo[CCCH2CH2CCCH2CH]* → CCH2CH2CCCH2CHC*", "rev-vdW-DF2": [-0.8, 1.03, 2.8, 4.6, 5.9], "r²SCAN+rVV10": [-0.93, 1.01, 2.9, 4.7, 6.0], "optB88-vdW": [-0.78, 1.07, 2.3, 4.3, 5.6], "RPBE": [-0.93, 1.03, 2.8, 4.6, 5.9], "bonds_at_the_saddle": "C–C 1.93 Å", "log10_prefactor": 13.6}, {"step": "CCH2CH2CCCH2CHC* → CCH2CH2CCCHCHC* + H*", "rev-vdW-DF2": [0.07, 1.09, 3.6, 5.4, 6.6], "r²SCAN+rVV10": [0.11, 1.2, 2.4, 4.3, 5.7], "optB88-vdW": [0.02, 1.11, 3.4, 5.1, 6.4], "RPBE": [0.02, 1.12, 3.2, 5.0, 6.3], "bonds_at_the_saddle": "C–H 1.46 Å", "log10_prefactor": 14.9}, {"step": "CCH2CH2CCCHCHC* → CCH2CH2C* + CCHCHC*", "rev-vdW-DF2": [-0.35, 1.54, -2.4, 0.3, 2.3], "r²SCAN+rVV10": [-0.51, 1.61, -3.2, -0.3, 1.7], "optB88-vdW": [-0.17, 1.6, -3.1, -0.3, 1.8], "RPBE": [-0.23, 1.59, -3.0, -0.1, 1.9], "bonds_at_the_saddle": "C–C 1.94 Å", "log10_prefactor": 13.9}, {"step": "cyclo[CCHCHCHCH]* → CHCHCHCHC*", "values": "as above"}, {"step": "CHCHCHCHC* → CCHCHCHC* + H*", "values": "as above"}, {"step": "CCH2CH2C* → CCH2CHC* + H*", "rev-vdW-DF2": [0.28, 0.99, 3.7, 5.4, 6.5], "r²SCAN+rVV10": [0.16, 0.93, 4.4, 5.9, 6.9], "optB88-vdW": [0.35, 1.08, 2.8, 4.6, 5.9], "RPBE": [0.43, 1.15, 2.1, 4.0, 5.3], "bonds_at_the_saddle": "C–H 1.63 Å", "log10_prefactor": 14.1}, {"step": "CCH2CHC* → CCHCHC* + H*", "rev-vdW-DF2": [-0.14, 0.8, 5.8, 7.1, 8.0], "r²SCAN+rVV10": [-0.23, 0.75, 6.4, 7.6, 8.4], "optB88-vdW": [-0.08, 0.9, 4.8, 6.2, 7.3], "RPBE": [-0.02, 0.93, 4.5, 6.0, 7.0], "bonds_at_the_saddle": "C–H 1.47 Å", "log10_prefactor": 14.1}, {"step": "2 H* → H2*", "times": "5", "rev-vdW-DF2": [0.96, 1.01, 4.0, 6.0, 7.3], "r²SCAN+rVV10": [1.18, 1.19, 2.2, 4.4, 6.0], "optB88-vdW": [0.88, 0.95, 4.7, 6.5, 7.8], "RPBE": [0.77, 0.93, 4.9, 6.7, 7.9], "bonds_at_the_saddle": "H–H 0.76 Å", "log10_prefactor": 14.9}, {"step": "H2* → H2(g)", "times": "5", "rev-vdW-DF2": [0.05, 0.05, 11.1, 11.0, 11.0], "r²SCAN+rVV10": [0.06, 0.06, 11.0, 10.9, 10.9], "optB88-vdW": [0.06, 0.06, 11.0, 10.9, 10.9], "RPBE": [-0.02, 0.0, 11.8, 11.6, 11.5], "log10_prefactor": 11.4}, {"step": "Ir* → Ir(s)", "values": "as above"}]}, "by_thermodynamics": {"about": "Each reactant's most favourable overall reaction by itself or with the film, whatever its rate, among the calculated solids and this network's gases, by rev-vdW-DF2's free energy at 300 °C.", "Ir(cod)Cp": {"reaction": "Ir(cod)Cp(g) → Ir(s) + 35/4 C(s) + 17/4 CH4(g)", "electronic energy, and free energy at 200, 300 and 400 °C with each gas at 1 bar, in eV": {"rev-vdW-DF2": [-5.72, -8.02, -8.45, -8.87], "r²SCAN+rVV10": [-5.9, -8.21, -8.64, -9.05], "optB88-vdW": [-5.9, -8.2, -8.63, -9.05], "RPBE": [-4.98, -7.28, -7.71, -8.12]}, "agreement": "The functionals agree on the sign at 300 °C, where they differ by up to 0.93 eV, or 11% of its mean size."}, "CH3CH2OH": {"reaction": "CH3CH2OH(g) → 1/2 CO2(g) + 3/2 CH4(g)", "electronic energy, and free energy at 200, 300 and 400 °C with each gas at 1 bar, in eV": {"rev-vdW-DF2": [-0.68, -1.36, -1.48, -1.6], "r²SCAN+rVV10": [-0.68, -1.36, -1.48, -1.6], "optB88-vdW": [-0.71, -1.4, -1.52, -1.63], "RPBE": [-0.92, -1.61, -1.72, -1.84]}, "agreement": "The functionals agree on the sign at 300 °C, where they differ by up to 0.24 eV, or 15% of its mean size."}}, "decomposition_in_the_gas": {"method": "Single points in Gaussian bases in our DFT code, on PBE0-D3(BJ) structures, for the single steps that a search with the learned potential OrbMol-v2 found likeliest. Saddles have transition-state theory's rates, and bonds that break without one a ceiling, from rejoining at every collision. The rates are for 10 Pa of the vapour in 100 Pa of N2, and are forward ones alone, so less is lost where the products rejoin. Surfaces, chains and routes of several steps aren't counted, and can be far faster. Against 5 measured rates of silanes' and aluminium alkyls' eliminations at high pressure, the rates were off by a mean factor of 18.1 in ωB97M-V, 19.8 in PBE0-D3(BJ) and 86.0 in r²SCAN-D4. As free-energy barriers, in ωB97M-V, 8 differences between them of over 0.2 eV (0.68 on average) were 29% off, and 100% had the right sign. So ωB97M-V missed our pass mark (tenfold, with differences under 50% off and 85% right in sign). No transition metal's rate was checked, nor the slowing at low pressure. These rates aren't in the simulation.", "Ir(cod)Cp": {"fastest_at_400_°C": "Ir(cod)Cp → Ir(cyclo[CH2CH2CHCHCH2CHCHCH])Cp + H", "doubts": ["A cyclic diene can pass its hydrogens to the metal and on to another ligand, or lose them as H2, in several steps, which the total lacks."], "log10 of a ceiling on the calculated channels' forward rate per second at 200, 300 and 400 °C": {"ωB97M-V": [-25.0, -17.6, -12.3], "PBE0-D3(BJ)": [-23.2, -16.1, -11.0], "r²SCAN-D4": [-22.3, -15.3, -10.4], "ωB97M(2)": [-25.1, -17.7, -12.4]}}, "CH3CH2OH": {"fastest_at_400_°C": "CH3CH2OH → C2H4 + H2O", "log10 of the calculated channels' forward rate per second at 200, 300 and 400 °C": {"ωB97M-V": [-16.4, -11.2, -7.5], "PBE0-D3(BJ)": [-16.1, -10.9, -7.2], "r²SCAN-D4": [-14.7, -9.7, -6.2], "ωB97M(2)": [-16.9, -11.6, -7.8], "CCSD(T)": [-17.1, -11.8, -7.9]}}}}, "simulated_growth": {"about": "Simulated every 25 °C. Growth is the metal's atoms a nm² in the last cycle, and counts from 0.15. It's unlimited, as in chemical vapour deposition, if it's over 30 or if a dose of the precursor by itself still deposits over a quarter as much after 200 to 1,900 s of it, on the shared steps, which lack any traps or routes that this cycle's add. That deposit may then still be changing, by tenfold or more. What one reactant deposits otherwise is named at about that share, and etching is a net loss of the metal. Such rates assume an endless supply of gas. Self-limited growth needn't be saturated, since the cycle may clear the residues that stop a reactant by itself. A window is where growth is self-limited, the metal's share of the deposit is within 9 at.% of the film's, the precursor doesn't go on depositing with its residues, and no foreign solid is named. One is named only if it's favoured at the end of every dose (in unlimited growth, of the precursor's), among the elements and the incomplete set of compounds, nearly all binary, that were calculated. The face also has to hold over one atom a nm² of each of its foreign elements, even if only in whole ligands, so a solid may be favoured within a window too. Of several, the one that gains most for each of its atoms is named, though another may be more stable. All four functionals put every checked deposition from a halide, a carbonyl or RuO4 too far uphill, by about half of its enthalpy's mean size, so a lack of growth, or etching, may be false even where they agree.", "doubt": "The precursor's carbon has no sink in the model's main runs, so any that stays shuts the face, and limits the growth by assumption. A lack of deposition by the precursor alone, or a window's upper end, is therefore no sign that it's stable. In the other limit, if its carbon can also become graphite with no barrier, which may be too easy, the precursor alone first goes on depositing at 450 °C in rev-vdW-DF2. Only bare C atoms and chains become graphite, so any other fragments can jam the face, and delay that by over 100 K.", "rev-vdW-DF2": {"outcomes": {"50 to 650 °C": "no growth of Ir, with solid C favoured"}, "°C": [100, 150, 200, 250, 300, 350, 400], "Ir in a cycle": [0, 0, 0, 0.0054, 0, 0, 0], "Ir from the precursor alone, with no sink for its carbon": [0, 0, 0, 0.0053, 0.0059, 0, 0], "Ir from the precursor alone, if its residues can form solids, and its carbon graphite, with no barrier": [0, 0, 0, 0.0053, 0.0059, 0, 0], "C left in broken ligands by its first dose": [8.3, 8.4, 8.6, 11, 17, 19, 19], "at_400_°C_where_the_cycles_give_no_growth": {"left_on_each_nm2": {"CCHCHC*": 2.7, "CCHCHCHC*": 1.4, "CCH2CH2CCCHCHC*": 0.12}}}, "r²SCAN+rVV10": {"outcomes": {"50 to 650 °C": "no growth of Ir, with solid C favoured"}, "°C": [100, 150, 200, 250, 300, 350, 400], "Ir in a cycle": [0, 0, 0, 0, 0, 0, 0], "Ir from the precursor alone, with no sink for its carbon": [0, 0, 0, 0, 0.0072, 0, 0], "Ir from the precursor alone, if its residues can form solids, and its carbon graphite, with no barrier": [0, 0, 0, 0, 0.0072, 0, 0], "C left in broken ligands by its first dose": [8.4, 8.5, 8.6, 11, 19, 20, 20], "at_400_°C_where_the_cycles_give_no_growth": {"left_on_each_nm2": {"CCHCHC*": 2.3, "CCHCHCHC*": 1.5, "CCH2CH2CCCHCHC*": 0.4}}}, "optB88-vdW": {"outcomes": {"50 to 650 °C": "no growth of Ir, with solid C favoured"}, "°C": [100, 150, 200, 250, 300, 350, 400], "Ir in a cycle": [0, 0, 0, 0, 0, 0, 0], "Ir from the precursor alone, with no sink for its carbon": [0, 0, 0, 0.013, 0, 0, 0], "Ir from the precursor alone, if its residues can form solids, and its carbon graphite, with no barrier": [0, 0, 0, 0.013, 0, 0, 0], "C left in broken ligands by its first dose": [8.3, 8.3, 8.4, 9.4, 16, 19, 21], "at_400_°C_where_the_cycles_give_no_growth": {"left_on_each_nm2": {"CCHCHC*": 1.8, "CCHCHCHC*": 1.5, "CCH2CH2CCCHCHC*": 0.78}}}, "RPBE": {"outcomes": {"50 to 325 °C": "no growth of Ir", "350 to 650 °C": "no growth of Ir, with solid C favoured"}, "°C": [100, 150, 200, 250, 300, 350, 400], "Ir in a cycle": [0, 0, 0, 0, 0, 0, 0], "Ir from the precursor alone, with no sink for its carbon": [0, 0, 0, 0, 0, 0, 0], "Ir from the precursor alone, if its residues can form solids, and its carbon graphite, with no barrier": [0, 0, 0, 0, 0, 0, 0], "C left in broken ligands by its first dose": [0, 0, 0, 0, 0, 0, 0], "at_400_°C_where_the_cycles_give_no_growth": {"left_on_each_nm2": {"C*": 1.4}, "most_limiting_step": "The face is still slowly filling with C, of which the doses remove less than they bring."}}, "rev-vdW-DF2, if every adsorbate crowds every other": {"50 to 75 °C": "no growth of Ir", "100 to 625 °C": "no growth of Ir, with solid C favoured", "650 °C": "unlimited growth, with solid C favoured"}}, "one_simulated_cycle": {"about": "Cycle 100 of rev-vdW-DF2's simulation at 400 °C, on each nm². Only the largest amounts are given.", "doses": [{"dose": "Ir(cod)Cp", "gases_given_off_less_taken_up": {}, "left_after_its_purge": {"CCHCHC*": 2.7, "CCHCHCHC*": 1.4, "CCH2CH2CCCHCHC*": 0.12}}, {"dose": "CH3CH2OH", "gases_given_off_less_taken_up": {}, "left_after_its_purge": {"CCHCHC*": 2.7, "CCHCHCHC*": 1.4, "CCH2CH2CCCHCHC*": 0.12}}]}, "simulated_window_up_to_400_°C": {"rev-vdW-DF2": "none", "r²SCAN+rVV10": "none", "optB88-vdW": "none", "RPBE": "none", "agreement": "No functional has one.", "rev-vdW-DF2, if every adsorbate crowds every other": "none"}}